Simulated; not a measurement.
{"formula": "ZnSe", "crystal": "ZnSe", "space_group": "F-43m", "property": "how much a point defect lowers the lattice thermal conductivity", "of": {"defect": "Ga on Zn's site", "site": "4a (0, 0, 0)", "charge": 1, "unpaired_electrons": 0, "guest's_distance_from_that_site_in_r²SCAN_Å": 0.0, "masses_amu": {"Ga": 69.7, "Zn": 65.4}, "1e20_per_cm3_as_percent_of_the_atoms": 0.23}, "series": ["Defects on Zn's site in ZnSe, at a charge of +1, as scatterers of heat", "Ga on Zn's site in ZnSe, at each charge, as a scatterer of heat", "Ga on Zn's site in different crystals, at a charge of +1, as a scatterer of heat"], "method": {"programs": "VASP 6.6.1 for the forces, phono3py 4.13 for three-phonon scattering and the Boltzmann equation, FourPhonon 1.3 for four-phonon scattering, and our own scripts for the sum over the three lowest branches, isotope scattering (by Tamura's formula), relaxations, force constants and T-matrix", "steps": ["The defect's spin and starting structure were taken from a separate search of ours in VASP, among several structures.", "It was relaxed in r²SCAN in supercells of 64 and 216 sites, and from r²SCAN's structure in HSE06 and in PBEsol in 64, each at that method's own lattice constants, in a uniform background charge. Since one k-point can distort a defect in the small supercell, r²SCAN relaxed it there with 4 symmetric ones, and the force that one alone then leaves was taken out of the other two methods' relaxations. Its distances and stretching constants are given for the large supercell in r²SCAN, and for the small one in the other two.", "In each of those, force constants were calculated for the guest and its first neighbours, and for any far-moved or spin-bearing atoms and their neighbours, by moves of ±0.02 Å, with symmetry used for equivalent atoms. In r²SCAN's small supercell that was done for the nearest 17 atoms, out to about the second neighbours, and every method takes the outer ones' part from there. HSE06 and PBEsol take the change from the small supercell to the large one from r²SCAN. Further out, to about 11 Å, the change in the force constants comes from the defect's strain and the pure crystal's third-order constants.", "Each phonon's rate of scattering is the T-matrix's, which holds to all orders for one defect in an endless crystal (after Mingo and others, 2010). It's averaged over the defect's orientations, multiplied by the concentration, and added to the phonon's other rates. A rate that is given for a frequency is a weighted mean over the phonons within about 12% of it, each scaled to it as the fourth power (or within about 20% and as the square, for the pure crystal's). So near a sharp resonance it can be far from the rate at that very frequency. Mass and bonds interfere, so their separate parts don't add up to the whole. A resonance here is a frequency at which one scattering channel's phase shift rises through an odd multiple of π/2, where that channel scatters as strongly as it can. It may be sharp or very broad, and is counted only if the shift goes on by at least 0.1π before it falls back. The shifts are found with the crystal's spectrum smoothed over about 0.2% of its highest frequency, so a resonance that needs a sharper feature of that spectrum, such as a flat band's edge, isn't counted. In 200 tests on coarser grids of frequencies and wavevectors, 96% gave the same result within 3%. In the others the lowest resonance moved by up to 60%, or was found on only one grid.", "The pure crystal was relaxed in each method, at 0 K and with no thermal expansion. HSE06's was relaxed in r²SCAN with the hybrid's change in the forces and stress added, as found in a supercell of 64 atoms.", "Its harmonic force constants come from moving each atom by ±0.02 Å, in r²SCAN in a supercell of 216 atoms. HSE06's and PBEsol's are those, plus the method's own difference from r²SCAN in 64 atoms. Each supercell has one k-point, away from Γ, and a cutoff of 420 eV. The dipoles' long-range part has VASP's Born charges in PBEsol, and the electronic permittivity in r²SCAN from our DFT code. It's multiplied by 1.04 in HSE06 and 0.86 in PBEsol, as fitted to their distant force constants.", "Its third- and fourth-order constants were fitted to the forces in small, randomly shaken supercells, in r²SCAN and in PBEsol. HSE06 has no fit of its own. It takes r²SCAN's, with the third order multiplied by 0.97, the ratio of the two methods' cubic forces in one shaken supercell.", "The conductivity is the lattice's alone, with three-phonon, four-phonon and natural isotope scattering, and is a mean over directions unless one is named. Relaxation times were summed over a mesh of 29,791 wavevectors, except in the three lowest branches, which our own script summed over 6,000 distinct ones that crowd towards Γ. There the three- and four-phonon rates are interpolated, with the three-phonon ones near Γ calculated on meshes two and four times as fine. For longer waves than were calculated, both are taken to fall as the square of the frequency. What the full solution of the Boltzmann equation adds to the relaxation times' result was taken from a mesh of 9,261 wavevectors, and the tunnelling between branches was added."], "known_error": "This method missed our pass mark against measurements at 300 K. For 11 impurities that give few free carriers, r²SCAN's added thermal resistivity is typically off by a factor of 1.6, either way, where the mark was 1.5. The worst three are off by 2.5 to 3, and the conductivity itself typically by 22%. Of 21 pairs of their samples that differ clearly, 15 are in the right order. A twelfth impurity gave no result. It's much worse for dopants that give free carriers. For five in Si, 3C-SiC and GaN, the measured added resistivity is typically four times r²SCAN's, and can be far more, probably because the carriers' own scattering is left out. So these values aren't those of a crystal with that many free carriers. The change in the force constants is cut off beyond the nearest atoms, in every method alike. Against r²SCAN's own forces for a frozen sound wave, on ten dopants, that put the bonds' part of the scattering off by about 10% in the middle of the acoustic band, and by a typical factor of 1.5 (2.7 at worst) at the lowest frequencies tested, either way. Against published calculations of 12 defects, r²SCAN's added resistivity is within 40% for nine. For three shallow dopants it's about two to four times smaller than theirs, which we haven't explained."}, "results": {"r²SCAN": {"mean_conductivity_at_300_K_without_free_carriers_W_per_m_K": {"pure": 18.6, "1e17 per cm³": 18.6, "1e18 per cm³": 18.6, "1e19 per cm³": 18.5, "1e20 per cm³": 17.5, "1e21 per cm³": 13.2}, "defects_per_cm3_that_lower_it_by": {"a tenth": 1.8e+20, "half": "over 1e21"}, "with_1e20_defects_per_cm3": {"fall_at_300_K_percent": 6.1, "added_thermal_resistivity_at_300_K_m_K_per_kW": 3.5, "conductivity_at_300_K_with_part_of_the_scattering_W_per_m_K": {"the change of mass alone": 18.6, "the change of the bonds alone": 17.4}, "other_conductivities_W_per_m_K": {"at 200 K": {"pure": 30.1, "with_defects": 27.4}, "at 400 K": {"pure": 13.2, "with_defects": 12.6}, "at 600 K": {"pure": 8.05, "with_defects": 7.85}, "with boundaries that limit free paths to 20 nm, at 300 K": {"pure": 4.23, "with_defects": 3.97}, "with boundaries that limit free paths to 100 nm, at 300 K": {"pure": 8.59, "with_defects": 7.96}, "with boundaries that limit free paths to 1000 nm, at 300 K": {"pure": 14.4, "with_defects": 13.4}}, "below_which_half_of_the_heat_is_carried_by_relaxation_times_at_300_K": {"frequency_THz": {"pure": 1.4}, "free_path_nm": {"pure": 110}}, "mean_scattering_rates_of_phonons_at_300_K_per_ns": {"0.5 THz": {"by_the_defects": 0.0078, "by_their_mass_alone": 8.1e-05, "by_their_bonds_alone": 0.0078, "in_the_pure_crystal": 4.4}, "1 THz": {"by_the_defects": 0.13, "by_their_mass_alone": 0.0019, "by_their_bonds_alone": 0.13, "in_the_pure_crystal": 9.2}, "1.5 THz": {"by_the_defects": 1.2, "by_their_mass_alone": 0.021, "by_their_bonds_alone": 1.3, "in_the_pure_crystal": 32}, "2 THz": {"by_the_defects": 12, "by_their_mass_alone": 0.17, "by_their_bonds_alone": 13, "in_the_pure_crystal": 72}}}, "lowest_resonance": "none up to 3.7 THz, below which over 90% of the pure crystal's heat is carried", "the_guest's_neighbours": [{"to": "4 Se", "distance_Å": 2.43, "stretching_constant_eV_per_Å2": 5.4}], "Zn's_neighbours_in_the_pure_crystal": [{"to": "4 Se", "distance_Å": 2.45, "stretching_constant_eV_per_Å2": 3.9}], "principal_stiffnesses_against_moving_that_atom_alone_eV_per_Å2": {"Ga": [9.4, 9.4, 9.4], "Zn in the pure crystal": [6.2, 6.2, 6.2]}}, "HSE06": {"mean_conductivity_at_300_K_without_free_carriers_W_per_m_K": {"pure": 17.9, "1e17 per cm³": 17.9, "1e18 per cm³": 17.9, "1e19 per cm³": 17.7, "1e20 per cm³": 16.6, "1e21 per cm³": 12.3}, "defects_per_cm3_that_lower_it_by": {"a tenth": 1.6e+20, "half": "over 1e21"}, "with_1e20_defects_per_cm3": {"fall_at_300_K_percent": 6.9, "added_thermal_resistivity_at_300_K_m_K_per_kW": 4.1, "conductivity_at_300_K_with_part_of_the_scattering_W_per_m_K": {"the change of mass alone": 17.9, "the change of the bonds alone": 16.6}, "other_conductivities_W_per_m_K": {"at 200 K": {"pure": 29.0, "with_defects": 26.0}, "at 400 K": {"pure": 12.7, "with_defects": 12.1}, "at 600 K": {"pure": 7.69, "with_defects": 7.47}, "with boundaries that limit free paths to 20 nm, at 300 K": {"pure": 4.2, "with_defects": 3.92}, "with boundaries that limit free paths to 100 nm, at 300 K": {"pure": 8.48, "with_defects": 7.79}, "with boundaries that limit free paths to 1000 nm, at 300 K": {"pure": 14.0, "with_defects": 12.9}}, "below_which_half_of_the_heat_is_carried_by_relaxation_times_at_300_K": {"frequency_THz": {"pure": 1.5}, "free_path_nm": {"pure": 100}}, "mean_scattering_rates_of_phonons_at_300_K_per_ns": {"0.5 THz": {"by_the_defects": 0.0073, "by_their_mass_alone": 8.5e-05, "by_their_bonds_alone": 0.0073, "in_the_pure_crystal": 4.5}, "1 THz": {"by_the_defects": 0.12, "by_their_mass_alone": 0.002, "by_their_bonds_alone": 0.12, "in_the_pure_crystal": 9.8}, "1.5 THz": {"by_the_defects": 1.3, "by_their_mass_alone": 0.021, "by_their_bonds_alone": 1.3, "in_the_pure_crystal": 32}, "2 THz": {"by_the_defects": 13, "by_their_mass_alone": 0.17, "by_their_bonds_alone": 14, "in_the_pure_crystal": 69}}}, "lowest_resonance": "none up to 3.7 THz, below which over 90% of the pure crystal's heat is carried", "the_guest's_neighbours": [{"to": "4 Se", "distance_Å": 2.44, "stretching_constant_eV_per_Å2": 5.4}], "Zn's_neighbours_in_the_pure_crystal": [{"to": "4 Se", "distance_Å": 2.47, "stretching_constant_eV_per_Å2": 3.8}], "principal_stiffnesses_against_moving_that_atom_alone_eV_per_Å2": {"Ga": [9.5, 9.5, 9.5], "Zn in the pure crystal": [6.1, 6.1, 6.1]}}, "PBEsol": {"mean_conductivity_at_300_K_without_free_carriers_W_per_m_K": {"pure": 18.7, "1e17 per cm³": 18.7, "1e18 per cm³": 18.7, "1e19 per cm³": 18.6, "1e20 per cm³": 17.8, "1e21 per cm³": 14.0}, "defects_per_cm3_that_lower_it_by": {"a tenth": 2.5e+20, "half": "over 1e21"}, "with_1e20_defects_per_cm3": {"fall_at_300_K_percent": 4.7, "added_thermal_resistivity_at_300_K_m_K_per_kW": 2.7, "conductivity_at_300_K_with_part_of_the_scattering_W_per_m_K": {"the change of mass alone": 18.7, "the change of the bonds alone": 17.7}, "other_conductivities_W_per_m_K": {"at 200 K": {"pure": 30.5, "with_defects": 28.3}, "at 400 K": {"pure": 13.2, "with_defects": 12.7}, "at 600 K": {"pure": 7.96, "with_defects": 7.81}, "with boundaries that limit free paths to 20 nm, at 300 K": {"pure": 3.87, "with_defects": 3.66}, "with boundaries that limit free paths to 100 nm, at 300 K": {"pure": 7.84, "with_defects": 7.37}, "with boundaries that limit free paths to 1000 nm, at 300 K": {"pure": 13.8, "with_defects": 13.0}}, "below_which_half_of_the_heat_is_carried_by_relaxation_times_at_300_K": {"frequency_THz": {"pure": 1.2}, "free_path_nm": {"pure": 190}}, "mean_scattering_rates_of_phonons_at_300_K_per_ns": {"0.5 THz": {"by_the_defects": 0.0088, "by_their_mass_alone": 9.1e-05, "by_their_bonds_alone": 0.0087, "in_the_pure_crystal": 3.9}, "1 THz": {"by_the_defects": 0.13, "by_their_mass_alone": 0.0022, "by_their_bonds_alone": 0.13, "in_the_pure_crystal": 8.0}, "1.5 THz": {"by_the_defects": 1.9, "by_their_mass_alone": 0.031, "by_their_bonds_alone": 2.0, "in_the_pure_crystal": 42}, "2 THz": {"by_the_defects": 19, "by_their_mass_alone": 0.2, "by_their_bonds_alone": 20, "in_the_pure_crystal": 100}}}, "lowest_resonance": "none up to 3.6 THz, below which over 90% of the pure crystal's heat is carried", "the_guest's_neighbours": [{"to": "4 Se", "distance_Å": 2.43, "stretching_constant_eV_per_Å2": 5.3}], "Zn's_neighbours_in_the_pure_crystal": [{"to": "4 Se", "distance_Å": 2.44, "stretching_constant_eV_per_Å2": 4.1}], "principal_stiffnesses_against_moving_that_atom_alone_eV_per_Å2": {"Ga": [9.1, 9.1, 9.1], "Zn in the pure crystal": [6.3, 6.3, 6.3]}}}, "agreement": "At 300 K, 1e20 of these defects per cm³ lower the mean conductivity by 6.1% in r²SCAN, 6.9% in HSE06 and 4.7% in PBEsol. So the methods roughly agree on the added resistivity, whose largest value is 1.55 times the smallest. Beside that of the Zn that it replaces, the guest's mean stiffness is 52% higher in r²SCAN, 55% higher in HSE06 and 43% higher in PBEsol. In every method the change of the bonds alone scatters more than that of mass. None of them has a resonance in the range that was searched.", "structure": {"host": {"cell_in_Å": {"r²SCAN": {"a": 5.667}, "HSE06": {"a": 5.701}, "PBEsol": {"a": 5.64}}, "sites_in_r²SCAN": [["Zn", "4a", 0.0, 0.0, 0.0], ["Se", "4c", 0.25, 0.25, 0.25]], "starting_structure": "a measured one from the Crystallography Open Database"}, "the_guest's_place_in_r²SCAN_as_fractions_of_the_cell": [0.0, 0.0, 0.0], "nearby_atoms_in_r²SCAN_in_Å_from_the_guest_with_x_along_a_and_y_in_the_plane_of_a_and_b": [["Ga", 0.0, 0.0, 0.0], ["Se", 1.41, 1.41, 1.4], ["Se", -1.41, -1.4, 1.41], ["Se", -1.4, 1.41, -1.41], ["Se", 1.41, -1.4, -1.41], ["Zn", 2.86, 2.86, -0.04], ["Zn", -2.86, -2.86, -0.04], ["Zn", -2.86, -0.04, -2.86], ["Zn", 0.04, 2.86, -2.86], ["Zn", 2.86, -0.04, 2.86], ["Zn", 0.04, -2.86, 2.86], ["Zn", 2.86, -2.86, 0.04], ["Zn", -0.04, -2.86, -2.86], ["Zn", 2.86, 0.04, -2.86], ["Zn", -2.86, 2.86, 0.04], ["Zn", -2.86, 0.04, 2.86], ["Zn", -0.04, 2.86, 2.86]]}, "notes": {"on all the methods": ["These values are for this defect alone, spread at random, with no clusters or precipitates. The higher concentrations may be far more than the crystal can dissolve.", "A charged defect comes with free carriers or with other defects that balance its charge, and their own scattering is left out, as is any heat that carriers conduct. For a shallow dopant, the free carriers can scatter more than the dopant does.", "The charge's pull on the ions is included only within the supercell. In 16 tests in r²SCAN, carrying it on to 11 Å by Coulomb's law typically raised the added resistivity by about 10% (from −4 to +21%), so it's probably a little low here, unless other charges screen that pull. The rates at the lowest frequencies typically rose by half, and at most nearly threefold, while some others fell. In 56 more tests it moved the lowest resonance by over 10% in about a tenth, and at most by a factor of two.", "Spin–orbit coupling is left out.", "In r²SCAN, the added resistivity at 1e20 per cm³ changes by 1.6% without the finest mesh of wavevectors, by relaxation times, and by 6.4% if the second neighbours' own force constants come from the strain alone.", "The pure crystal's own force constants and scattering rates were calculated once beforehand, in 722 core-hours, which the runs below leave out.", "VASP prints its BRMIX warning once in a charged cell's first, rough run, since that starts from neutral atoms' density. That one is harmless."]}, "run_times": ["r²SCAN relaxation in VASP, 2 runs (64 to 216 atoms): 1,303 to 10,764 s each on 32 vCPUs (AMD EPYC, Intel Xeon).", "r²SCAN relaxation in VASP (64 atoms): 457 s on 16 vCPUs (AMD EPYC).", "r²SCAN force constants in VASP, 2 runs (64 atoms): 787 to 1,493 s each on 16 vCPUs (AMD EPYC, Intel Xeon).", "the change in the force constants, and the supercell's stability, 8 runs: 1 to 3 s each on 4 vCPUs (AMD EPYC, Intel Xeon).", "r²SCAN force constants in VASP, 2 runs (216 atoms): 9,041 to 9,277 s each on 32 vCPUs (AMD EPYC).", "the T-matrix, and the Boltzmann equation in phono3py, 3 runs: 320 to 370 s each on 16 vCPUs (AMD EPYC, Intel Xeon).", "the scattering's phase shifts, for any resonances, 3 runs: 129 to 152 s each on 16 vCPUs (AMD EPYC).", "HSE06 relaxation in VASP (64 atoms): 794 s on 32 vCPUs (AMD EPYC).", "HSE06 force constants in VASP, 2 runs (64 atoms): 1,289 to 1,312 s each on 32 vCPUs (AMD EPYC).", "PBEsol relaxation in VASP (64 atoms): 179 s on 16 vCPUs (Intel Xeon).", "PBEsol force constants in VASP (64 atoms): 687 s on 16 vCPUs (Intel Xeon)."]}